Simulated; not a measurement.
{"material": "Rh(001) on Hf-ended SrHfO₃(101) (orthorhombic perovskite structure)", "family": "metal films on oxides and halides", "design": {"metal": "Rh(001)", "substrate": "SrHfO3(101):Hf"}, "interface": "Rh(001) on Hf-ended SrHfO₃(101) (orthorhombic perovskite structure)", "metal_structure": "fcc", "model": "A clean film on a clean face, at 0 K. It is strained to a common cell with at least six of its atoms to a layer, and never to a smaller one or a multiple of that, even where the two lattices match, so it usually meets the face at many different sites. The work of adhesion is the work to part them, or twice the metal's surface energy if that is less. The contact angle follows from it by the Young–Dupré equation.", "method": "r²SCAN+rVV10 with PAW at 450 eV, in the DFT code. The learned potential PET-MAD searched for the face's reconstruction and the film's placing, and DFT relaxed the lowest that it found, with the ceramic's lower half held and the film's outer layers rigid. There is no dipole correction. Each material's crystal and surface energy, and an insulator's band edges, were calculated once beforehand, and aren't among this design's timed runs.", "check_against_measurements": {"summary": "The work of adhesion was compared with published wetting, mostly read at second hand (Harding 1970, Ogino 1973, Li 1992, Gladkikh 2015, and others). Nearly all is of liquid drops, whose works were divided by 0.78, the median ratio of the liquids' measured tensions to the calculated surface energies. On 46 pairs, changes were 0.73 J/m² off, against 0.84 for predicting none, but changes of substrate alone were no better than predicting none, and Fe, Co and Ni on silica came out about 1 J/m² too low. So the least change is supported only for a change of metal. A single contact angle, fitted to all pairs, does better, at 0.60. Pairs that reacted in the laboratory were left out, though some are allowed here, such as Ti on MgO. The angle was not scored, and the height and the barrier are unchecked. Three pairs that were found later, on Y₂O₃ and BaTiO₃, were missed by 0.4 to 0.6 J/m², and leave those figures nearly as they are. Only 16 of the listed crystals were compared, so the rest are unchecked, as are films of Sb, Bi and compounds.", "properties": {"work of adhesion": {"bar": "missed, with an error in a change of 0.73 J/m² where at most 0.45 was allowed, and 73% of signs right where 80% were needed", "least_change_taken_as_resolved": "0.8 J/m²"}}, "failed": {"a work of adhesion's change between two substrates": "an error in a change of 0.68 J/m², against a bar of 0.45 and 0.60 for predicting no change"}}, "warnings": ["This face's ending names its highest atoms, or an ionic crystal's highest cation, which needn't make up its whole outer plane."], "work_of_adhesion_J_per_m2": 1.86, "work_to_part_J_per_m2": 1.86, "work_to_part_before_sides_relax_J_per_m2": 2.4, "work_to_part_by_PET_MAD_J_per_m2": 1.15, "contact_angle_degrees": 113, "metal_surface_energy_J_per_m2": 3.08, "ceramic_surface_energy_mean_of_both_faces_J_per_m2": 1.5, "first_layer_above_highest_ceramic_atom_angstrom": 2.03, "first_layer_to_nearest_ceramic_atom": {"Rh–O": {"least_angstrom": 2.08, "mean_angstrom": 2.62}, "Rh–Hf": {"least_angstrom": 2.69, "mean_angstrom": 2.98}, "Rh–Sr": {"least_angstrom": 4.27, "mean_angstrom": 4.67}}, "in_the_top_angstrom_of_a_cell_of_the_bare_face": "8 O and 4 Hf", "area_angstrom2": 66.4, "film_principal_strains": [0.015, 0.0129], "angle_as_laid_between_film_shortest_in_plane_bond_and_face_shortest_repeat_degrees": 0.0, "k_mesh": [3, 3, 1], "electron_barrier_with_HSE06_edges_eV": 3.06, "ceramic_HSE06_gap_on_its_mesh_eV": 5.88, "barrier_range_over_the_middle_atoms_eV": 0.16, "barrier_definition": "The bulk's HSE06 conduction edge, lined up on the electrostatic potential at the slab's middle atoms, less the slab's r²SCAN+rVV10 Fermi level. The range is the span of those atoms' line-ups. That span is between single sites of a thin, relaxed slab, and isn't the mean's error. In 173 test designs the innermost atoms alone moved the mean by at most about 0.25 eV.", "bulk_HSE06_and_r2SCAN_edges_seconds_on_16_CPUs": 79, "crystals": ["SrHfO₃ is indexed in Pnma, with a = 5.781 Å, b = 8.139 Å, c = 5.754 Å, as DFT relaxed it. It started from the Materials Project's entry mp-3378, which PET-MAD relaxed first."], "structure_relaxed_by_PET_MAD": {"cell_angstrom": [[0.0, -8.139, 0.0], [8.156, 0.0, 0.0], [0.0, 0.0, 29.231]], "elements": ["O", "O", "O", "O", "Hf", "Hf", "Hf", "Hf", "O", "O", "O", "O", "Sr", "Sr", "O", "O", "O", "O", "Sr", "Sr", "O", "O", "O", "O", "Hf", "Hf", "Hf", "Hf", "O", "O", "O", "O", "Sr", "Sr", "O", "O", "O", "O", "Sr", "Sr", "O", "O", "O", "O", "Hf", "Hf", "Hf", "Hf", "O", "O", "O", "O", "Sr", "Sr", "O", "O", "O", "O", "Sr", "Sr", "Rh", "Rh", "Rh", "Rh", "Rh", "Rh", "Rh", "Rh", "Rh", "Rh", "Rh", "Rh", "Rh", "Rh", "Rh", "Rh", "Rh", "Rh", "Rh", "Rh", "Rh", "Rh", "Rh", "Rh", "Rh", "Rh", "Rh", "Rh", "Rh", "Rh", "Rh", "Rh", "Rh", "Rh", "Rh", "Rh"], "positions_angstrom": [[1.998, -2.082, 16.057], [4.096, -4.391, 16.022], [4.098, -7.982, 15.933], [6.484, -6.066, 16.001], [1.991, 0.008, 15.684], [6.193, -8.172, 15.686], [6.171, -4.018, 15.662], [1.995, -4.129, 15.671], [6.01, -2.023, 15.283], [0.018, -0.116, 15.194], [0.015, -3.976, 15.182], [1.926, -6.139, 15.225], [4.019, -6.11, 13.831], [-0.105, -6.113, 13.758], [2.406, -3.77, 13.699], [2.362, -0.355, 13.689], [5.865, -7.779, 13.69], [5.818, -4.375, 13.684], [0.147, -2.04, 13.621], [4.217, -2.021, 13.54], [6.357, -2.029, 12.001], [0.045, -4.34, 11.891], [0.046, -7.866, 11.874], [2.411, -6.109, 11.873], [6.166, 0.002, 11.623], [2.082, -0.005, 11.631], [2.087, -4.073, 11.63], [6.162, -4.064, 11.621], [1.768, -2.04, 11.398], [4.125, -0.283, 11.378], [4.124, -3.788, 11.359], [5.969, -6.1, 11.275], [8.139, -6.105, 9.743], [4.013, -6.105, 9.701], [6.409, -3.755, 9.592], [6.409, -0.316, 9.592], [1.866, -7.838, 9.585], [1.866, -4.372, 9.586], [4.247, -2.035, 9.549], [0.141, -2.035, 9.475], [2.399, -2.035, 7.832], [4.136, -4.447, 7.738], [4.136, -7.763, 7.739], [6.572, -6.105, 7.79], [2.1, -8.119, 7.498], [2.1, -4.092, 7.498], [6.171, -0.013, 7.513], [6.171, -4.058, 7.513], [5.749, -2.035, 7.35], [0.062, -0.373, 7.348], [0.062, -3.698, 7.348], [1.788, -6.105, 7.154], [4.154, -6.105, 5.717], [7.92, -6.105, 5.688], [2.281, -3.724, 5.5], [2.281, -0.348, 5.5], [6.045, -7.808, 5.519], [6.045, -4.402, 5.519], [0.37, -2.035, 5.574], [4.061, -2.036, 5.59], [9.583, -10.579, 18.046], [6.861, -10.68, 18.148], [12.342, -10.631, 18.162], [9.546, -7.91, 18.32], [6.897, -8.009, 18.302], [12.288, -7.925, 18.009], [9.557, -13.385, 18.194], [6.885, -13.523, 18.006], [12.244, -13.294, 18.01], [10.927, -11.994, 19.945], [8.198, -12.024, 19.896], [5.506, -12.03, 19.937], [10.966, -9.291, 19.971], [8.242, -9.353, 20.018], [5.475, -9.312, 19.974], [10.996, -6.547, 19.942], [8.194, -6.559, 20.044], [5.465, -6.571, 19.929], [9.577, -10.658, 21.837], [6.858, -10.658, 21.837], [12.296, -10.658, 21.837], [9.577, -7.945, 21.837], [6.858, -7.945, 21.837], [12.296, -7.945, 21.837], [9.577, -13.371, 21.837], [6.858, -13.371, 21.837], [12.296, -13.371, 21.837], [10.936, -12.015, 23.731], [8.218, -12.015, 23.731], [5.499, -12.015, 23.731], [10.936, -9.302, 23.731], [8.218, -9.302, 23.731], [5.499, -9.302, 23.731], [10.936, -6.588, 23.731], [8.218, -6.588, 23.731], [5.499, -6.588, 23.731]]}, "structure_relaxed_by_DFT": {"cell_angstrom": [[0.0, -8.139, 0.0], [8.156, 0.0, 0.0], [0.0, 0.0, 29.231]], "elements": ["O", "O", "O", "O", "Hf", "Hf", "Hf", "Hf", "O", "O", "O", "O", "Sr", "Sr", "O", "O", "O", "O", "Sr", "Sr", "O", "O", "O", "O", "Hf", "Hf", "Hf", "Hf", "O", "O", "O", "O", "Sr", "Sr", "O", "O", "O", "O", "Sr", "Sr", "O", "O", "O", "O", "Hf", "Hf", "Hf", "Hf", "O", "O", "O", "O", "Sr", "Sr", "O", "O", "O", "O", "Sr", "Sr", "Rh", "Rh", "Rh", "Rh", "Rh", "Rh", "Rh", "Rh", "Rh", "Rh", "Rh", "Rh", "Rh", "Rh", "Rh", "Rh", "Rh", "Rh", "Rh", "Rh", "Rh", "Rh", "Rh", "Rh", "Rh", "Rh", "Rh", "Rh", "Rh", "Rh", "Rh", "Rh", "Rh", "Rh", "Rh", "Rh"], "positions_angstrom": [[2.047, -2.083, 16.011], [4.111, -4.304, 16.042], [4.116, -7.978, 15.888], [6.47, -6.054, 15.964], [2.006, 0.005, 15.647], [6.216, -8.153, 15.652], [6.196, -4.004, 15.62], [1.997, -4.135, 15.627], [6.054, -2.01, 15.27], [0.037, -0.098, 15.158], [0.031, -3.979, 15.125], [1.959, -6.134, 15.194], [4.031, -6.115, 13.79], [-0.101, -6.113, 13.731], [2.438, -3.756, 13.679], [2.381, -0.372, 13.67], [5.867, -7.771, 13.674], [5.796, -4.373, 13.672], [0.173, -2.029, 13.593], [4.236, -2.017, 13.539], [6.368, -2.029, 11.997], [0.05, -4.331, 11.886], [0.053, -7.872, 11.867], [2.404, -6.109, 11.868], [6.172, -0.0, 11.612], [2.09, -0.006, 11.616], [2.094, -4.07, 11.617], [6.167, -4.059, 11.609], [1.779, -2.04, 11.386], [4.133, -0.276, 11.375], [4.13, -3.793, 11.348], [5.974, -6.099, 11.289], [8.139, -6.105, 9.743], [4.013, -6.105, 9.701], [6.409, -3.755, 9.592], [6.409, -0.316, 9.592], [1.866, -7.838, 9.585], [1.866, -4.372, 9.586], [4.247, -2.035, 9.549], [0.141, -2.035, 9.475], [2.399, -2.035, 7.832], [4.136, -4.447, 7.738], [4.136, -7.763, 7.739], [6.572, -6.105, 7.79], [2.1, -8.119, 7.498], [2.1, -4.092, 7.498], [6.171, -0.013, 7.513], [6.171, -4.058, 7.513], [5.749, -2.035, 7.35], [0.062, -0.373, 7.348], [0.062, -3.698, 7.348], [1.788, -6.105, 7.154], [4.154, -6.105, 5.717], [7.92, -6.105, 5.688], [2.281, -3.724, 5.5], [2.281, -0.348, 5.5], [6.045, -7.808, 5.519], [6.045, -4.402, 5.519], [0.37, -2.035, 5.574], [4.061, -2.036, 5.59], [9.549, -10.592, 17.975], [6.865, -10.678, 18.088], [12.332, -10.643, 18.068], [9.548, -7.922, 18.258], [6.882, -7.996, 18.251], [12.28, -7.94, 17.966], [9.557, -13.375, 18.143], [6.889, -13.478, 17.963], [12.238, -13.343, 17.965], [10.927, -12.001, 19.892], [8.198, -12.027, 19.858], [5.501, -12.034, 19.881], [10.962, -9.312, 19.903], [8.244, -9.364, 19.957], [5.451, -9.316, 19.91], [10.994, -6.562, 19.887], [8.19, -6.556, 19.981], [5.461, -6.568, 19.875], [9.571, -10.663, 21.775], [6.852, -10.663, 21.775], [12.289, -10.663, 21.775], [9.571, -7.95, 21.775], [6.852, -7.95, 21.775], [12.289, -7.95, 21.775], [9.571, -13.376, 21.775], [6.852, -13.376, 21.775], [12.289, -13.376, 21.775], [10.93, -12.02, 23.669], [8.211, -12.02, 23.669], [5.492, -12.02, 23.669], [10.93, -9.307, 23.669], [8.211, -9.307, 23.669], [5.492, -9.307, 23.669], [10.93, -6.594, 23.669], [8.211, -6.594, 23.669], [5.492, -6.594, 23.669]]}, "run_times": ["search of a film's placings with PET-MAD (96 atoms): 76 s on 16 vCPUs (AMD EPYC).", "r²SCAN+rVV10 relaxation of a slab, 5 runs (36 to 96 atoms): 36 to 338 s each on 16 vCPUs (AMD EPYC, Intel Xeon).", "r²SCAN+rVV10 levels of a slab (96 atoms): 63 s on 16 vCPUs (Intel Xeon)."]}